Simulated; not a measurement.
{"formula": "Zn2CrN3", "space_group": "Cmc2_1", "property": "relaxed structure and formation energy", "method": {"name": "r²SCAN", "program": "dft", "known_error": "On magnetic metals in our tests, it missed measured formation enthalpies by 0.08 eV per atom and volumes by 2% on average. Its competing phases and elements may have used one too. Put on one zero, their energies agreed within 0.13 meV per atom in nine of ten, but about one magnetic run in fifty ended in another state."}, "notes": ["A learned potential took the relaxation's first steps, and DFT finished it. No distortion of lower symmetry was looked for, except any that an order of spins or orbitals brings, so the crystal may be unstable against one.", "The hull is built from a list of measured and predicted phases of these elements, in the same method. Most of those were relaxed by a learned potential and then loosely by DFT, which in a few left the potential's cell as it was.", "In our tests the cohesive energies of 22 transition metals missed by 0.4 eV per atom on average, and a compound carries its elements' errors in proportion.", "A label such as N1 counts that element's sites, in the structure's order.", "The formation energy is relative to hcp Zn, antiferromagnetic bcc Cr and N₂ molecules.", "Our list of phases has no other structure of this formula, so none was compared.", "The relaxed crystal is itself among the listed phases, one from the Materials Project.", "r²SCAN can give a metal moments that are too large, or that the real one lacks, and can choose the wrong order."], "caution": "Some of these results are doubtful; see the notes after them.", "values": {"formation_energy_eV_per_atom": -0.295, "energy_above_hull_meV_per_atom": 42, "cohesive_energy_eV_per_atom": 3.76, "band_gap_eV": 0.0, "states_at_fermi_level_per_eV_per_atom": 0.16, "unenhanced_sommerfeld_coefficient_mJ_per_K2_per_mol_of_atoms": 0.39, "density_g_per_cm3": 5.51, "volume_Å3_per_atom": 11.28, "magnetic_order": "ferromagnetic", "kind_of_order_is_decided_in_this_method": true, "net_moment_μB_per_formula_unit": 1.0, "dimensions_of_bonding": 3, "is_polar": true, "nearest_neighbours_Å": {"Cr–N": 1.74, "Zn–N": 2.0}, "neighbours": {"Zn": "4 N at 2.00 to 2.05 Å [ZnN₄ tetrahedron]", "Cr": "4 N (2 at 1.74 and 2 at 1.85 Å) [CrN₄ tetrahedron]", "N1": "2 Cr at 1.85 Å (118° apart) and 2 Zn at 2.05 Å", "N2": "1 Cr at 1.74 Å and 3 Zn (1 at 2.00, 1 at 2.01 and 1 at 2.03 Å)"}, "shortest_distances_of_other_pairs_Å": {"Zn–Cr": 3.1, "Zn–Zn": 3.11, "Cr–Cr": 3.17}, "lowest_mixture_of_other_formulas": [{"formula": "Zn3CrN4", "space_group": "Pmn2_1", "share_of_atoms": 0.889, "formation_energy_eV_per_atom": -0.272, "structure_is_from": "Alexandria"}, {"formula": "CrN", "space_group": "Fm-3m", "share_of_atoms": 0.111, "formation_energy_eV_per_atom": -0.862, "structure_is_from": "the Materials Project"}], "energy_above_that_mixture_meV_per_atom": 42}, "structure": {"cell": {"a": 9.479, "b": 5.532, "c": 5.164}, "sites": [["Zn", "8b", 0.1638, 0.1659, 0], ["Cr", "4a", 0, 0.3333, 0.4866], ["N", "4a", 0, 0.3598, 0.8442], ["N", "8b", 0.1535, 0.183, 0.3928]], "relaxed_in": "r²SCAN", "before_relaxation": {"source": "a calculated one from the Materials Project", "space_group": "Cmc2_1", "cell": {"a": 9.5, "b": 5.536, "c": 5.174}, "sites": [["Zn", "8b", 0.1638, 0.166, 0], ["Cr", "4a", 0, 0.3336, 0.4862], ["N", "4a", 0, 0.3595, 0.8437], ["N", "8b", 0.1537, 0.1828, 0.3922]]}}, "notes_on_the_results": {"notes": ["The states at the Fermi level are averaged over about 0.1 eV. Its bands overlap so little that this average may be what gives it most of them, so they and the Sommerfeld coefficient are only rough.", "Through its 4 N, Zn shares corners with 7 Zn (Zn–N–Zn 98 to 106°) and 5 Cr. Through its 4 N, Cr shares corners with 10 Zn and 2 Cr (Cr–N–Cr 118°).", "It has no gap, as the valence and conduction bands overlap, by at least 0.20 eV.", "Its bands, in r²SCAN, touch or overlap only slightly, and that functional can close a real gap."]}, "run_times": {"relaxation_and_ground_state": ["r²SCAN single point, 3 runs (12 atoms): from 7 s (72 k-points, spin-polarised) to 67 s (672 k-points, spin-polarised) on 4 vCPUs, summing to 90 s.", "r²SCAN single point, 19 runs (spin-polarised): from 9 s (12 atoms, 300 k-points, light settings) to 85 s (48 atoms, 168 k-points) on 16 vCPUs (AMD EPYC), summing to 7.4 min.", "r²SCAN single point (24 atoms, 336 k-points, spin-polarised): 4 s on one H100 GPU.", "r²SCAN relaxation, 2 runs (spin-polarised): 36 s (12 atoms, 128 k-points, 6 steps) and 36 s (24 atoms, 64 k-points, 5 steps) on 4 vCPUs.", "r²SCAN relaxation, 2 runs (spin-polarised): 12 s (12 atoms, 288 k-points, 4 steps) and 2.6 min (48 atoms, 72 k-points, 5 steps) on 16 vCPUs (AMD EPYC).", "r²SCAN single point with band energies (12 atoms, 672 k-points, bands at 274 k-points, spin-polarised): 4 s on one H100 GPU.", "r²SCAN single point with band energies (12 atoms, 672 k-points, bands at 896 k-points, spin-polarised): 44 s on 16 vCPUs (AMD EPYC).", "r²SCAN single point with band energies, 3 runs (12 atoms, 672 k-points, spin-polarised): from 41 s (bands at 15 k-points) to 78 s (bands at 18 k-points) on 4 vCPUs, summing to 3.2 min.", "Together these used 3.3 vCPU-hours and 8 s of an H100."]}}